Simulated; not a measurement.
{"formula": "Mn2FeF6", "space_group": "P4_2/mnm", "property": "phonon spectrum", "method": {"name": "harmonic phonons by finite displacements in r²SCAN+U", "program": "The DFT code for the forces and phonopy 4.13 for the interpolation, with our own scripts for the force constants and sums", "known_error": "In our tests of r²SCAN on magnetic insulators, mostly with a U, the highest optical frequency at Γ, without any longitudinal shift, was typically 1% from the measured one and at worst 35% (17 crystals), and the entropy, which lacks the spins' part, up to 22% too low (4)."}, "notes": ["The force constants are from frozen waves at 6 distinct wavevectors, on a superlattice that is at least 9 Å across.", "The LO–TO splitting is from Born charges and ε∞ found by perturbation theory with PBEsol+U, on the crystal as relaxed in PBEsol+U, with a U of 3.5 eV on Fe and 3.9 eV on Mn, so the longitudinal modes and the highest frequency are less sure than the rest.", "The optical frequencies at Γ are without the shift of the longitudinal modes.", "On a superlattice under 10 Å across the displacements may be off by 5% or more, since it has few of the long waves on which they rest.", "The sums over the modes are given whether or not the crystal survives to each temperature, and leave out anharmonicity, thermal expansion and the spins' part.", "An instability between the calculated wavevectors could be missed, as could a weak one to a uniform strain.", "The Debye temperature is that of a Debye spectrum with the same mean frequency, and can lie far from the usual one, which rests on the sound waves.", "The dispersion's lines are in the reciprocal axes of the conventional cell, and run from Γ up to the wave that doubles the primitive cell. A point with * is interpolated, which is least sure for the lowest branches, and can make a real mode imaginary. At ζ = 0 the longitudinal modes have their shift for that direction. On a superlattice under 10 Å across, a low mode with * can be off by half or more, as one was in our test of HfVGe.", "The remaining notes are on the crystal's structure and ground state.", "In our tests on five chlorides and bromides, the gap in r²SCAN with a U was up to 1.5 eV too narrow. We have tested no fluoride, whose gap may be several eV too narrow.", "r²SCAN+U can choose the wrong magnetic order, or give one to a crystal that really has none."], "values": {"has_imaginary_modes": false, "highest_frequency_cm-1": 503, "optical_frequencies_at_gamma_cm-1": [54, 84, 84, 96, 96, 112, 116, 124, 131, 131, 139, 139, 165, 165, 184, 187, 198, 200, 200, 200, 206, 206, 214, 233, 241, 241, 245, 260, 260, 283, 283, 288, 293, 293, 330, 330, 330, 341, 343, 357, 366, 366, 366, 366, 379, 379, 444, 449, 455, 457, 484], "highest_longitudinal_frequency_at_gamma_cm-1": 503, "frequencies_at_zone_boundary_cm-1": {"Z": [45, 45, 46, 46, 74, 74, 106, 106, 112, 112, 140, 140, 144, 144, 154, 154, 165, 165, 165, 165, 167, 167, 207, 207, 239, 239, 240, 240, 255, 255, 259, 259, 271, 271, 299, 299, 328, 328, 337, 337, 347, 347, 363, 363, 371, 371, 377, 377, 438, 438, 467, 467, 476, 476], "M": [59, 59, 67, 67, 87, 87, 91, 91, 127, 127, 128, 128, 129, 129, 137, 137, 144, 144, 158, 158, 210, 210, 216, 216, 234, 234, 242, 242, 244, 244, 292, 292, 295, 295, 302, 302, 307, 307, 308, 308, 324, 324, 365, 365, 366, 366, 378, 378, 448, 448, 449, 449, 453, 453], "A": [63, 63, 67, 67, 77, 77, 128, 128, 129, 129, 133, 133, 137, 137, 142, 142, 144, 144, 144, 144, 178, 178, 181, 181, 250, 250, 256, 256, 275, 275, 287, 287, 289, 289, 295, 295, 304, 304, 310, 310, 325, 325, 363, 363, 369, 369, 376, 376, 444, 444, 452, 452, 454, 454], "X": [86, 86, 97, 97, 102, 102, 110, 110, 117, 117, 121, 121, 151, 151, 154, 154, 161, 161, 176, 176, 177, 177, 188, 188, 241, 241, 242, 242, 247, 247, 248, 248, 281, 281, 286, 286, 301, 301, 309, 309, 319, 319, 357, 357, 393, 393, 393, 393, 446, 446, 447, 447, 496, 496], "R": [93, 93, 96, 96, 97, 97, 109, 109, 117, 117, 146, 146, 147, 147, 151, 151, 165, 165, 169, 169, 173, 173, 183, 183, 225, 225, 228, 228, 259, 259, 270, 270, 274, 274, 287, 287, 297, 297, 316, 316, 319, 319, 371, 371, 374, 374, 401, 401, 424, 424, 479, 479, 482, 482]}, "dispersion_cm-1": {"(ζ, 0, 0)": {"ζ = 0": [0, 0, 0, 54, 84, 84, 96, 96, 112, 116, 124, 131, 131, 139, 150, 165, 184, 187, 198, 200, 200, 200, 203, 206, 207, 214, 233, 241, 241, 245, 260, 261, 283, 283, 288, 293, 293, 330, 330, 331, 341, 343, 357, 366, 366, 366, 367, 379, 444, 449, 455, 457, 484, 503], "ζ = 1/4*": [46, 69, 75, 83, 89, 89, 100, 107, 113, 114, 119, 128, 144, 145, 149, 157, 160, 171, 184, 187, 194, 195, 195, 206, 224, 225, 241, 242, 244, 251, 258, 260, 281, 284, 286, 290, 293, 308, 313, 317, 319, 331, 345, 369, 376, 377, 399, 409, 432, 443, 453, 455, 488, 501], "ζ = 1/2": [86, 86, 97, 97, 102, 102, 110, 110, 117, 117, 121, 121, 151, 151, 154, 154, 161, 161, 176, 176, 177, 177, 188, 188, 241, 241, 242, 242, 247, 247, 248, 248, 281, 281, 286, 286, 301, 301, 309, 309, 319, 319, 357, 357, 393, 393, 393, 393, 446, 446, 447, 447, 496, 496]}, "(ζ, ζ, 0)": {"ζ = 0": [0, 0, 0, 54, 84, 84, 96, 96, 112, 116, 124, 131, 131, 139, 150, 165, 184, 187, 198, 200, 200, 200, 203, 206, 207, 214, 233, 241, 241, 245, 260, 261, 283, 283, 288, 293, 293, 330, 330, 331, 341, 343, 357, 366, 366, 366, 367, 379, 444, 449, 455, 457, 484, 503], "ζ = 1/4*": [42, 62, 72, 88, 92, 102, 106, 107, 120, 127, 131, 131, 135, 137, 140, 154, 156, 161, 168, 170, 183, 187, 217, 220, 224, 230, 240, 242, 242, 246, 252, 282, 283, 287, 287, 288, 297, 301, 304, 322, 332, 335, 352, 366, 367, 379, 398, 403, 430, 433, 459, 459, 473, 493], "ζ = 1/2": [59, 59, 67, 67, 87, 87, 91, 91, 127, 127, 128, 128, 129, 129, 137, 137, 144, 144, 158, 158, 210, 210, 216, 216, 234, 234, 242, 242, 244, 244, 292, 292, 295, 295, 302, 302, 307, 307, 308, 308, 324, 324, 365, 365, 366, 366, 378, 378, 448, 448, 449, 449, 453, 453]}, "(0, 0, ζ)": {"ζ = 0": [0, 0, 0, 54, 84, 84, 96, 96, 112, 116, 124, 131, 131, 139, 139, 165, 165, 184, 187, 198, 200, 200, 200, 206, 206, 214, 233, 241, 241, 247, 260, 260, 283, 283, 293, 293, 324, 330, 331, 341, 343, 357, 366, 366, 366, 366, 379, 379, 444, 449, 455, 455, 470, 484], "ζ = 1/4*": [23, 23, 54, 60, 68, 68, 93, 107, 107, 134, 135, 135, 137, 140, 140, 155, 165, 165, 171, 180, 180, 198, 204, 212, 224, 224, 235, 243, 243, 258, 258, 263, 276, 276, 296, 296, 324, 330, 332, 342, 342, 354, 364, 364, 369, 369, 378, 378, 438, 445, 459, 465, 471, 482], "ζ = 1/2": [45, 45, 46, 46, 74, 74, 106, 106, 112, 112, 140, 140, 144, 144, 154, 154, 165, 165, 165, 165, 167, 167, 207, 207, 239, 239, 240, 240, 255, 255, 259, 259, 271, 271, 299, 299, 328, 328, 337, 337, 347, 347, 363, 363, 371, 371, 377, 377, 438, 438, 467, 467, 476, 476]}}, "density_of_states": {"bin_width_cm-1": 40, "percent_of_modes": [0, 4, 12, 15, 11, 5, 13, 13, 5, 10, 3, 7, 2]}, "mean_frequency_cm-1": 245, "mean_frequency_by_element_cm-1": {"Mn": 201, "Fe": 213, "F": 265}, "debye_temperature_of_the_mean_frequency_K": 470, "widest_gap_cm-1": 0, "zero_point_energy_meV_per_atom": 45.6, "vibrational_free_energy_meV_per_atom": {"50 K": 45, "100 K": 43, "200 K": 30, "298 K": 8, "600 K": -101, "1000 K": -303}, "vibrational_entropy_J_per_K_mol_atoms": {"50 K": 1.9, "100 K": 7.1, "200 K": 17.7, "298 K": 25.9, "600 K": 42.1, "1000 K": 54.5}, "isochoric_heat_capacity_J_per_K_mol_atoms": {"50 K": 4.3, "100 K": 11.3, "200 K": 19.0, "298 K": 21.8, "600 K": 24.1, "1000 K": 24.6}, "isochoric_specific_heat_at_298_K_J_per_g_K": 0.702, "mean_on_site_force_constant_N_per_m": {"Mn": 163, "Fe": 184, "F": 95}, "rms_displacement_along_one_axis_at_298_K_Å": {"Mn": 0.093, "Fe": 0.087, "F": 0.12}, "rms_displacement_along_one_axis_at_0_K_Å": {"Mn": 0.045, "Fe": 0.044, "F": 0.067}, "rms_displacement_by_axis_at_298_K_Å": {"Mn": {"c": 0.084, "perpendicular to c": 0.097}, "Fe": {"c": 0.08, "perpendicular to c": 0.091}, "F": {"c": 0.102, "perpendicular to c": 0.128}}}, "structure": {"cell": {"a": 4.828, "c": 9.951}, "sites": [["Mn", "4e", 0, 0, 0.3331], ["Fe", "2a", 0, 0, 0], ["F", "4f", 0.2975, 0.2975, 0], ["F", "8j", 0.3058, 0.3058, 0.3345]], "relaxed_in": "r²SCAN+U (U = 1.7 eV on Mn and 2.5 eV on Fe)", "starting_structure": "a calculated one from the Alexandria database"}, "ground_state": {"method": "r²SCAN+U", "program": "dft", "energy_above_hull_meV_per_atom": 2, "magnetic_order": "antiferromagnetic"}, "notes_on_the_results": {"notes": ["The zone's boundary is listed only where a wave doubles the cell. The softest mode there has 45% of its kinetic energy on Mn, 36% on F and 20% on Fe, and moves the atoms mostly perpendicular to c.", "The spectrum has no gap wider than 6 cm⁻¹.", "The forces are those of its calculated antiferromagnetic order at 0 K."]}, "run_times": {"this_property": ["r²SCAN+U single point (18 atoms, 64 k-points, spin-polarised): 33 s on 4 vCPUs (AMD EPYC).", "r²SCAN+U single point, 41 runs (spin-polarised): from 27 s (18 atoms, 64 k-points) to 1.8 min (36 atoms, 32 k-points) on 16 vCPUs, summing to 44 min.", "PBEsol+U single point, 5 runs (18 atoms, spin-polarised): from 8 s (32 k-points, light settings) to 30 s (192 k-points) on 4 vCPUs (AMD EPYC), summing to 80 s.", "PBEsol+U search for the lowest filling of the orbitals, 2 runs (18 atoms, 18 k-points, spin-polarised, light settings): 12 to 30 s each on 4 vCPUs (AMD EPYC).", "PBEsol+U relaxation (18 atoms, 75 k-points, spin-polarised, 5 steps): 12 s on 16 vCPUs (AMD EPYC).", "PBEsol+U single point with band energies, 2 runs (18 atoms, 192 k-points, spin-polarised): 11 s (bands at 9 k-points) and 16 s (bands at 66 k-points) on 16 vCPUs (AMD EPYC).", "PBEsol+U DFPT permittivity and Born charges with their ground state (18 atoms, 64 k-points, further k-points of its own for the field's response, spin-polarised): 2.0 min on 16 vCPUs (AMD EPYC).", "phonopy, phonon spectrum and thermal properties from given force constants (18 atoms): 4 s on 4 vCPUs (AMD EPYC).", "phonopy, phonon density of states from given force constants (18 atoms): 3 s on 4 vCPUs (AMD EPYC).", "phonopy, phonon dispersion from given force constants (18 atoms): 2 s on 4 vCPUs (AMD EPYC).", "Together these used 13 vCPU-hours."]}}